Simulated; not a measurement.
{"formula": "Fr3GeS3", "space_group": "C2/m", "property": "electric field gradients and quadrupole couplings", "method": {"name": "r²SCAN+rVV10", "program": "dft", "known_error": "In our tests on 74 crystals, 83 quadrupole couplings of various elements lay typically 10% from the measured ones, and within 25% four times in five, though small ones can be far off."}, "notes": ["The gradients are for atoms at rest. Vzz is the tensor's principal value of largest size. A coupling is the size of eQVzz/h, for the isotope's tabulated quadrupole moment Q (Stone, IAEA, INDC(NDS)-0833, 2021). A site's number counts its element's sites in the structure's order.", "We haven't compared a gradient at Fr1, Fr2 and Fr3 with measurement, so the known error doesn't cover it.", "The values leave out spin–orbit coupling.", "The remaining notes are on the crystal's structure and ground state.", "Nearly all the compounds of Fr from which the hull is built are copies of like elements' compounds, so a missing competing phase is likelier than usual.", "The gap in r²SCAN+rVV10 is typically 20 to 30% too narrow, by our tests."], "caution": "Some of these results are doubtful; see the notes after them.", "structure": {"cell": {"a": 9.44, "b": 13.577, "c": 8.731, "beta": 114.89}, "sites": [["Fr", "4e", 0.25, 0.25, 0], ["Fr", "4h", 0, 0.1722, 0.5], ["Fr", "4i", 0.27, 0, 0.3139], ["Ge", "4i", 0.3898, 0, 0.8521], ["S", "4i", 0.1553, 0, 0.8595], ["S", "8j", 0.0904, 0.3656, 0.2866]], "relaxed_in": "r²SCAN+rVV10", "starting_structure": "a guess, made by putting other elements into another crystal's structure, with its cell estimated from like compounds, by learned potentials and a fit to DFT's volumes"}, "values": {"sites": {"Fr1": {"Vzz_1e21_V_per_m2": -29.3, "asymmetry": 0.88}, "Fr2": {"Vzz_1e21_V_per_m2": -17.5, "asymmetry": 0.6}, "Fr3": {"Vzz_1e21_V_per_m2": 21.8, "asymmetry": 0.64}, "Ge": {"Vzz_1e21_V_per_m2": -2.89, "asymmetry": 0.07, "isotope": "73Ge", "quadrupole_coupling_size_MHz": 13.7, "highest_NQR_line_MHz": 2.28}, "S1": {"Vzz_1e21_V_per_m2": 14.8, "asymmetry": 0.08, "Vzz_axis": "along a (towards a neighbouring Ge)", "isotope": "33S", "quadrupole_coupling_size_MHz": 24.9, "highest_NQR_line_MHz": 12.4}, "S2": {"Vzz_1e21_V_per_m2": 14.4, "asymmetry": 0.07, "Vzz_axis": "towards a neighbouring Ge", "isotope": "33S", "quadrupole_coupling_size_MHz": 24.1, "highest_NQR_line_MHz": 12.1}}}, "ground_state": {"method": "r²SCAN+rVV10", "program": "dft", "energy_above_hull_meV_per_atom": 0, "magnetic_order": "none"}, "notes_on_the_results": {"notes": ["By Löwdin's projections, S1's p orbital along the axis of Vzz holds 1.36 electrons, and the two across it 1.83 each on average; S2's p orbital along the axis of Vzz holds 1.37 electrons, and the two across it 1.83 each on average. These counts move charge from anions to cations, so they compare only between sites with like neighbours, and to about 0.03 electron. In our tests such counts followed large changes of a gradient, but not always those of about 10%.", "Where the asymmetry is near 1, Vzz's sign and axis say little."]}, "run_times": {"this_property": ["r²SCAN+rVV10 single point with electric field gradients (14 atoms, 84 k-points): 12 s on 16 vCPUs (AMD EPYC).", "r²SCAN+rVV10 single point (14 atoms, 84 k-points): 39 s on 16 vCPUs (Intel Xeon).", "Together these used 14 vCPU-minutes."]}}